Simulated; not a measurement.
{"formula": "Y4ScAg5", "space_group": "P4/mmm", "property": "electric field gradients and quadrupole couplings", "method": {"name": "r²SCAN", "program": "dft", "known_error": "In our tests on 74 crystals, 83 quadrupole couplings of various elements lay typically 10% from the measured ones, and within 25% four times in five, though small ones can be far off."}, "notes": ["The gradients are for atoms at rest. Vzz is the tensor's principal value of largest size. A coupling is the size of eQVzz/h, for the isotope's tabulated quadrupole moment Q (Stone, IAEA, INDC(NDS)-0833, 2021). A site's number counts its element's sites in the structure's order."], "caution": "Some of these results are doubtful; see the notes after them.", "values": {"sites": {"Y1": {"Vzz_1e21_V_per_m2": -1.03, "asymmetry": 0.0}, "Y2": {"Vzz_1e21_V_per_m2": -0.44, "asymmetry": 0.0}, "Sc": {"Vzz_1e21_V_per_m2": 1.09, "asymmetry": 0.0, "Vzz_axis": "along c", "isotope": "45Sc", "quadrupole_coupling_size_MHz": 5.8, "highest_NQR_line_MHz": 1.24}, "Ag1": {"Vzz_1e21_V_per_m2": -0.32, "asymmetry": 0.0}, "Ag2": {"Vzz_1e21_V_per_m2": -1.1, "asymmetry": 0.0}, "Ag3": {"Vzz_1e21_V_per_m2": 0.47, "asymmetry": 0.0}}}, "structure": {"cell": {"a": 3.585, "c": 17.92}, "sites": [["Y", "2g", 0, 0, 0.1928], ["Y", "2g", 0, 0, 0.3975], ["Sc", "1a", 0, 0, 0], ["Ag", "1d", 0.5, 0.5, 0.5], ["Ag", "2h", 0.5, 0.5, 0.087], ["Ag", "2h", 0.5, 0.5, 0.2955]], "relaxed_in": "r²SCAN", "starting_structure": "a calculated one from the Alexandria database"}, "ground_state": {"method": "r²SCAN", "program": "dft", "energy_above_hull_meV_per_atom": 6, "magnetic_order": "none"}, "notes_on_the_results": {"notes": ["At Y1, Y2, Ag1, Ag2 and Ag3, a coarser mesh of k-points may change the gradient by up to a quarter, or by 0.04 × 10²¹ V/m² where it is small."]}, "run_times": {"this_property": ["r²SCAN single point with electric field gradients (10 atoms, 1,734 k-points): 18 s on 16 vCPUs (AMD EPYC).", "r²SCAN single point with electric field gradients (10 atoms, 800 k-points): 36 s on 4 vCPUs (AMD EPYC).", "Together these used 7.2 vCPU-minutes."]}}